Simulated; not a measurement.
{"conductor": "Ru2Si (space group Pnma)", "space_group": "Pnma (62)", "shape": "a free-standing (010) film", "atoms_in_the_bare_cut's_repeat": "Ru8Si4", "nominal_thickness_nm_at_r²SCAN's_lattice": 0.4, "series": ["The (010) films of Ru2Si (space group Pnma)"], "about": "The ballistic conductance counts the channels that are open along the current, with the atoms at rest. It's the most that this perfect periodic structure could pass, with ideal contacts, and isn't a resistivity: a real line conducts far less once it's longer than a mean free path, and roughness can scatter its surface's states most.", "method": "Plane-wave PAW DFT in VASP, in r²SCAN, PBEsol, RPBE and PBEsol+SOC, at 450 eV, with the datasets Si and Ru_pv, about 15 Å of vacuum and no dipole correction. The structure is r²SCAN's, and in PBEsol and RPBE it's scaled evenly to that method's own bulk volume, without being relaxed again. PBEsol+SOC adds spin–orbit coupling to PBEsol's converged potential, without further self-consistency. The self-consistent run, which gives the work function, has a Gaussian smearing of 0.06 eV, and k-points that span 60 Å or more. In its fixed potential we took the bands and their slopes at 527 k-points in r²SCAN, on a mesh that is 3 times as fine near the Fermi level. Our own script then continued each level linearly across its cell of that mesh, found the chemical potential at 300 K, and averaged the number of open channels over the electrons' energies. The bulk's values are calculated likewise, along the same direction. The nominal thickness is that of a layer that holds the conductor's atoms at the bulk's mean volume for an atom. The excess energy is at 0 K, over as much of the bulk crystal as its atoms make. 1 fΩ m² is 10⁻¹⁵ Ω m², and one quantum is 77.5 µS.", "structure_found_by": "It's a flat cut through the crystal. It keeps r²SCAN's bulk lattice along its plane, in the shortest repeat. PBEsol relaxed all its atoms, both as cut and from a shaken start with no symmetry. The shaken one ended no lower, to within 5 meV, so r²SCAN then relaxed the other. Longer repeats and other packings weren't searched, so it needn't be the lowest form, and a real film might reconstruct or break up. r²SCAN's relaxation has 0.1 eV of smearing, and k-points that span 40 Å or more. With those it also tried a start with parallel moments and one with mixed signs. No moment of 0.1 μB stayed that lowers the cell by 3 meV, so the final runs start with no spin.", "tests": "Our sums gave free electrons' exact conductance within 1% in one, two and three dimensions, but they can miscount at a node or a small gap, usually upwards, unless the mesh there is very fine. Several metals' bulk conductances are within about 1% of those that a second code, our DFT code, gave by another method, and CoSi's and CuAl2's within 3%. A finer mesh moved most tested bulks' by at most about 1%. In seven films, of Cu, Ru, Mo, NiAl, MoP, CoSi and NbAs, a cutoff of 600 eV, 5 Å more vacuum, denser k-points or a finer mesh for the bands moved r²SCAN's conductance by at most 1.1%, its excess energy by 0.4% and its work function by 0.03 eV (0.7%). ", "lab_check": "The conductance hasn't been checked against measurements. The work functions missed our check, on 24 clean faces of ten elements, in films of 1.5 nm or more, against Derry, Kern and Worth's recommended values (as arXiv:1902.07811 quotes them). On average r²SCAN's were 0.28 eV (5.9%) off, PBEsol's 0.20 eV (4.2%) and RPBE's 0.41 eV (8.7%), mostly too low, where our mark was 5%. Their changes between faces were 38 to 43% off, against a mark of 35%, though about 89% had the right sign.", "doubts": ["Some of these results are doubtful; see the notes after them."], "results": {"r²SCAN": {"ballistic_conductance_along": {"[100]": {"in_quanta_of_2e2_over_h_per_nm_of_width": 1.5, "per_area_of_the_cross_section_per_fOhm_m2": 0.29, "the_bulk's_per_fOhm_m2": 0.501, "over_the_bulk's": 0.578, "quanta_with_the_chemical_potential_shifted_by_eV": {"-0.2": 4.25, "-0.1": 2.92, "+0.1": 3.24, "+0.2": 4.48}, "conductivity_over_the_bulk's_if_all_states_had_one_lifetime": 0.689}, "[001]": {"in_quanta_of_2e2_over_h_per_nm_of_width": 1.28, "per_area_of_the_cross_section_per_fOhm_m2": 0.247, "the_bulk's_per_fOhm_m2": 0.542, "over_the_bulk's": 0.456, "quanta_with_the_chemical_potential_shifted_by_eV": {"-0.2": 3.04, "-0.1": 2.23, "+0.1": 2.85, "+0.2": 4.24}, "conductivity_over_the_bulk's_if_all_states_had_one_lifetime": 0.42}}, "density_of_states_at_the_chemical_potential_per_eV_and_atom_of_the_conductor": 0.352, "the_bulk's_density_of_states": 0.721, "work_function_eV": 4.69, "excess_energy_eV_per_atom": 0.959, "excess_energy_per_nominal_surface_J_m2": 2.36}, "PBEsol": {"lengths_scaled_by": 0.9958, "ballistic_conductance_along": {"[100]": {"in_quanta_of_2e2_over_h_per_nm_of_width": 2.55, "per_area_of_the_cross_section_per_fOhm_m2": 0.496, "the_bulk's_per_fOhm_m2": 0.515, "over_the_bulk's": 0.963, "quanta_with_the_chemical_potential_shifted_by_eV": {"-0.2": 4.91, "-0.1": 3.51, "+0.1": 4.01, "+0.2": 5.4}, "conductivity_over_the_bulk's_if_all_states_had_one_lifetime": 0.984}, "[001]": {"in_quanta_of_2e2_over_h_per_nm_of_width": 1.76, "per_area_of_the_cross_section_per_fOhm_m2": 0.341, "the_bulk's_per_fOhm_m2": 0.547, "over_the_bulk's": 0.624, "quanta_with_the_chemical_potential_shifted_by_eV": {"-0.2": 3.34, "-0.1": 2.56, "+0.1": 3.07, "+0.2": 4.37}, "conductivity_over_the_bulk's_if_all_states_had_one_lifetime": 0.476}}, "density_of_states_at_the_chemical_potential_per_eV_and_atom_of_the_conductor": 0.669, "the_bulk's_density_of_states": 0.737, "work_function_eV": 4.8, "excess_energy_eV_per_atom": 1.029, "excess_energy_per_nominal_surface_J_m2": 2.56}, "RPBE": {"lengths_scaled_by": 1.0103, "ballistic_conductance_along": {"[100]": {"in_quanta_of_2e2_over_h_per_nm_of_width": 2.42, "per_area_of_the_cross_section_per_fOhm_m2": 0.463, "the_bulk's_per_fOhm_m2": 0.5, "over_the_bulk's": 0.925, "quanta_with_the_chemical_potential_shifted_by_eV": {"-0.2": 4.95, "-0.1": 3.54, "+0.1": 3.89, "+0.2": 5.19}, "conductivity_over_the_bulk's_if_all_states_had_one_lifetime": 1.0}, "[001]": {"in_quanta_of_2e2_over_h_per_nm_of_width": 1.77, "per_area_of_the_cross_section_per_fOhm_m2": 0.339, "the_bulk's_per_fOhm_m2": 0.533, "over_the_bulk's": 0.636, "quanta_with_the_chemical_potential_shifted_by_eV": {"-0.2": 3.35, "-0.1": 2.61, "+0.1": 3.12, "+0.2": 4.34}, "conductivity_over_the_bulk's_if_all_states_had_one_lifetime": 0.523}}, "density_of_states_at_the_chemical_potential_per_eV_and_atom_of_the_conductor": 0.682, "the_bulk's_density_of_states": 0.802, "work_function_eV": 4.55, "excess_energy_eV_per_atom": 0.836, "excess_energy_per_nominal_surface_J_m2": 2.02}, "PBEsol+SOC": {"lengths_scaled_by": 0.9958, "ballistic_conductance_along": {"[100]": {"in_quanta_of_2e2_over_h_per_nm_of_width": 2.5, "per_area_of_the_cross_section_per_fOhm_m2": 0.486, "the_bulk's_per_fOhm_m2": 0.491, "over_the_bulk's": 0.991, "quanta_with_the_chemical_potential_shifted_by_eV": {"-0.2": 4.26, "-0.1": 3.1, "+0.1": 3.93, "+0.2": 5.09}, "conductivity_over_the_bulk's_if_all_states_had_one_lifetime": 0.946}, "[001]": {"in_quanta_of_2e2_over_h_per_nm_of_width": 1.56, "per_area_of_the_cross_section_per_fOhm_m2": 0.304, "the_bulk's_per_fOhm_m2": 0.511, "over_the_bulk's": 0.594, "quanta_with_the_chemical_potential_shifted_by_eV": {"-0.2": 3.01, "-0.1": 2.26, "+0.1": 2.82, "+0.2": 3.81}, "conductivity_over_the_bulk's_if_all_states_had_one_lifetime": 0.41}}, "density_of_states_at_the_chemical_potential_per_eV_and_atom_of_the_conductor": 0.69, "the_bulk's_density_of_states": 0.729}}, "agreement_on_the_conductance_per_area": {"[100]": {"range_across_methods_as_percent_of_their_mean": 48, "it_is": "within 3% of the bulk's in at least one method"}, "[001]": {"range_across_methods_as_percent_of_their_mean": 31, "it_is": "below the bulk's in every method"}}, "inside_the_film": {"about": "In r²SCAN. The shares of the conductance along [100] weigh each state by its projections on the atoms' spheres, which favour d orbitals.", "layers": 2, "spacings_of_the_top_layers_in_the_bulk_and_here_A": [[2.004, 1.958]], "percent_of_the_conductance_by_layer_from_the_top": [["Ru4Si2", 50.0], ["Ru4Si2", 50.0]]}, "structure_in_r²SCAN": {"repeat_A": [[5.2693, 0.0, 0.0], [0.0, 7.3983, 0.0]], "currents'_directions": {"[100]": [1.0, 0.0, 0.0], "[001]": [0.0, -1.0, 0.0]}, "atoms_A": [["Ru", 6.586, 0.639, 7.319], ["Ru", 9.221, 3.06, 7.319], ["Ru", 7.904, -1.849, 7.702], ["Ru", 5.269, -1.85, 7.702], ["Si", 9.221, 0.337, 7.543], ["Si", 6.586, 3.363, 7.543], ["Ru", 3.952, -0.639, 9.681], ["Ru", 6.587, 4.338, 9.681], ["Ru", 7.904, 1.849, 9.298], ["Ru", 5.269, 1.85, 9.298], ["Si", 6.587, -0.337, 9.457], ["Si", 3.952, -3.363, 9.457]]}, "notes_on_the_results": {"doubts": ["In r²SCAN, PBEsol, RPBE and PBEsol+SOC the conductance changes by over half within 0.1 eV of the chemical potential, so a small error in the levels would move it much."]}, "run_times": ["r²SCAN relaxation of a bulk crystal, in VASP, 2 runs (12 atoms): 245 to 677 s each on 16 vCPUs (AMD EPYC).", "r²SCAN bands of a bulk crystal, in VASP (12 atoms): 1,125 s on 32 vCPUs (AMD EPYC).", "PBEsol relaxation of a bulk crystal, in VASP, which ended unfinished (12 atoms): 530 s on 16 vCPUs (Intel Xeon).", "PBEsol relaxation of a bulk crystal, in VASP (12 atoms): 168 s on 16 vCPUs (AMD EPYC).", "PBEsol bands of a bulk crystal, in VASP (12 atoms): 835 s on 32 vCPUs (AMD EPYC).", "RPBE relaxation of a bulk crystal, in VASP, 2 runs (12 atoms): 125 to 547 s each on 16 vCPUs (AMD EPYC, Intel Xeon).", "RPBE bands of a bulk crystal, in VASP (12 atoms): 898 s on 32 vCPUs (Intel Xeon).", "PBEsol bands with spin–orbit coupling of a bulk crystal, in VASP (12 atoms): 3,852 s on 32 vCPUs (AMD EPYC).", "PBEsol relaxation of a film, in VASP, which ended unfinished (12 atoms): 3,027 s on 16 vCPUs (AMD EPYC).", "PBEsol relaxation of a film, in VASP, 2 runs (12 atoms): 252 to 1,534 s each on 16 vCPUs (AMD EPYC, Intel Xeon).", "r²SCAN relaxation of a film, in VASP (12 atoms): 523 s on 16 vCPUs (Intel Xeon).", "r²SCAN single point of a film, in VASP, 2 runs (12 atoms): 636 to 930 s each on 16 vCPUs (Intel Xeon).", "r²SCAN bands of a film, in VASP (12 atoms): 8,060 s on 16 vCPUs (AMD EPYC).", "r²SCAN single point of a bulk crystal, in VASP (12 atoms): 787 s on 16 vCPUs (AMD EPYC).", "PBEsol bands of a film, in VASP (12 atoms): 2,710 s on 16 vCPUs (AMD EPYC).", "PBEsol single point of a bulk crystal, in VASP (12 atoms): 567 s on 16 vCPUs (Intel Xeon).", "RPBE bands of a film, in VASP (12 atoms): 7,260 s on 16 vCPUs (Intel Xeon).", "RPBE single point of a bulk crystal, in VASP (12 atoms): 359 s on 16 vCPUs (AMD EPYC).", "PBEsol bands with spin–orbit coupling of a film, in VASP (12 atoms): 13,386 s on 16 vCPUs (AMD EPYC)."]}